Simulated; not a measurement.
{"formula": "Zr3TiBi2", "space_group": "Immm", "property": "magnetic moments under pressure", "method": {"name": "r²SCAN, from cells of slightly less and more volume with the shape and atoms relaxed, at 0 K", "program": "dft", "known_error": "In our tests of r²SCAN on three strongly magnetic metals, the net moment's fall with pressure was within 12% of the measured one in two of them, but three times too small in YFe₂, and in 29 crystals whose d ln m/d ln V was 1 or more, another meta-GGA found no magnetic order in half, and typically differed by a factor of two in the rest."}, "notes": ["The values leave out spin–orbit coupling."], "caution": "The crystal's structure or ground state is in some doubt; see the notes after the results.", "structure": {"cell": {"a": 4.018, "b": 4.333, "c": 15.803}, "sites": [["Zr", "2a", 0, 0, 0], ["Zr", "4j", 0.5, 0, 0.1728], ["Ti", "2c", 0.5, 0.5, 0], ["Bi", "4j", 0.5, 0, 0.3627]], "relaxed_in": "r²SCAN", "starting_structure": "a calculated one from the Alexandria database"}, "values": {"log_moment_slope_with_log_volume": 2.41, "hydrostatic_bulk_modulus_GPa": 101}, "ground_state": {"method": "r²SCAN", "program": "dft", "energy_above_hull_meV_per_atom": 0, "magnetic_order": "antiferromagnetic"}, "notes_on_the_results": {"notes": ["With 2% less and more volume (steps of 0.02 in ln V), and the shape and atoms relaxed, in the same magnetic order, the pressure changes by +2.12 and −1.93 GPa, which is a bulk modulus of 101 GPa. Each 1% of volume changes a by 0.45%, b by 0.38% and c by 0.17%.", "The integral of the spin density's size, which is 0.27 μB per atom, changes by −4.81% when squeezed and by +4.84% when stretched, so d ln m/d ln V is 2.41.", "The remaining notes are on the crystal's structure and ground state.", "Only some starts reach its moments, and DFT often gives such a metal moments that the real one lacks, so this one's may not be real.", "In its magnetic order, a distortion strains the crystal by up to 0.2% and shifts atoms by up to 0.02 Å, which is averaged out in the structure that is given."]}, "run_times": {"this_property": ["r²SCAN relaxation in a fixed cell, 9 runs (12 atoms, 360 k-points, spin-polarised): from 51 s (2 steps) to 1.8 min (4 steps) on 16 vCPUs (AMD EPYC), summing to 9.7 min."]}}